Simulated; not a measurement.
{"formula": "MgCoP2O7", "space_group": "P-1", "property": "magnetic ordering temperature, exchange couplings and magnons", "method": {"name": "r²SCAN+U (U = 2.3 eV on Co) fit to collinear orders' energies, with a classical Monte Carlo", "program": "The DFT code and UppASD 6.0.2", "known_error": "On oxides and fluorides with a U it was mostly too low, and came within a quarter of the measured ordering temperature for 7 of 9 in our first test but only 1 of 11 in a second, where it gave 0.1 to 2 times the measured one, and it was far too high for a ferromagnetic iodide."}, "notes": ["These values belong to the calculated collinear order, which may well not be the real one, and another order would have others.", "The couplings are from the energies of collinear orders, with the relaxed crystal held. 23 runs were made, in cells of up to 44 atoms. The k-meshes have 24 to 48 points.", "The Curie–Weiss temperature is much rougher than an ordering temperature, and can have the wrong sign where couplings compete.", "A coupling's neighbours are the number of such pairs that an atom of its first site has, on average.", "With the same couplings, quantum spins S would have mean-field and Curie–Weiss temperatures (S + 1)/S times as large as these classical ones.", "With a U the couplings and magnons may still be too strong. Classical spins order too low, which can hide that in the temperature.", "The remaining notes are on the crystal's structure and ground state.", "In our tests on oxides, the gap in r²SCAN with a U missed measured ones by 0.5 eV on average, and was about as often too wide as too narrow.", "r²SCAN+U can choose the wrong magnetic order, or give one to a crystal that really has none."], "caution": "Some of these results are doubtful; see the notes after them.", "values": {"neel_temperature_K": null, "mean_field_temperature_K": 7.5, "curie_weiss_temperature_K": -4.3, "model_keeps_the_order": null, "magnon_bandwidth_meV": null, "mean_spins_with_what_they_induce_μB": {"Co": 3.0}, "chief_couplings": [{"pair": "Co–Co", "distance_Å": 3.2, "neighbours": 1, "spins": "parallel", "J_meV": 0.46}, {"pair": "Co–Co", "distance_Å": 5.08, "neighbours": 1, "spins": "opposed", "J_meV": -0.07}, {"pair": "Co–Co", "distance_Å": 5.55, "neighbours": 1, "spins": "opposed", "J_meV": -0.05}, {"pair": "Co–Co", "distance_Å": 5.79, "neighbours": 1, "spins": "parallel", "J_meV": -0.03}, {"pair": "Co–Co", "distance_Å": 6.18, "neighbours": 2, "spins": "opposed", "J_meV": -0.31}, {"pair": "Co–Co", "distance_Å": 6.54, "neighbours": 2, "spins": "opposed", "J_meV": -0.38}, {"pair": "Co–Co", "distance_Å": 6.54, "neighbours": 1, "spins": "parallel", "J_meV": 0.0}, {"pair": "Co–Co", "distance_Å": 6.62, "neighbours": 1, "spins": "opposed", "J_meV": -0.02}, {"pair": "Co–Co", "distance_Å": 6.92, "neighbours": 2, "spins": "parallel", "J_meV": 0.0}]}, "structure": {"cell": {"a": 6.18, "b": 6.538, "c": 6.917, "alpha": 79.02, "beta": 64.9, "gamma": 80.34}, "sites": [["Mg", "2i", 0.2006, 0.1565, 0.3742], ["Co", "2i", 0.4094, 0.3156, 0.6962], ["P", "2i", 0.1409, 0.6322, 0.1973], ["P", "2i", 0.2644, 0.8269, 0.7463], ["O", "2i", 0.0961, 0.9258, 0.6392], ["O", "2i", 0.0958, 0.7606, 0.9896], ["O", "2i", 0.1144, 0.3386, 0.6258], ["O", "2i", 0.222, 0.4084, 0.1547], ["O", "2i", 0.3129, 0.7479, 0.2274], ["O", "2i", 0.4119, 0.6328, 0.6476], ["O", "2i", 0.4392, 0.976, 0.7311]], "relaxed_in": "r²SCAN+U (U = 2.3 eV on Co)", "starting_structure": "a calculated one from the Materials Project"}, "ground_state": {"method": "r²SCAN+U", "program": "dft", "energy_above_hull_meV_per_atom": 34, "magnetic_order": "antiferromagnetic"}, "notes_on_the_results": {"notes": ["They are fitted to E = −Σ J e·e over pairs of unit vectors, so a positive J favours parallel spins. There are 12 couplings, out to 7.4 Å, which take in those of longer bonds. Of the couplings, 3 are too small to tell from none, and taken as none. The fit has no separate term for one bond within that reach, at 7.29 Å, so its coupling is either missing or taken in by others. The fit misses the energies by 0.00 meV per spin, where those energies span 1.9 meV per spin.", "All of one atom's couplings add up to: Co +1.93 meV. In such a sum each counts as positive where it favours this order. In the model, parallel spins lie 1.5 meV per spin above this order, with the structure held.", "Cooled in UppASD, the model ends in another collinear order, under 0.01 meV per spin below this order. That gain is 0.2% of the cooled state's energy. In that state the Co–Co pairs at 5.55 Å that are opposed in this order have a mean cosine of +1.00, and the Co–Co pairs at 5.79 Å that are parallel in this order have a mean cosine of −1.00. The gain is under twice what the fit misses its own energies by, so it doesn't show which state is really lower.", "In a classical Monte Carlo (UppASD) the cooled state orders at 4.0 K, against 7.5 K in mean field. Since that state isn't the collinear order that was calculated, only the mean-field figure, which is nearly the same for both, is given as a value. In one direction the order has next to no stiffness, so the Monte Carlo's figure depends much on the shape of the sample that was simulated, and isn't given as a value.", "The remaining notes are on the crystal's structure and ground state.", "Another structure of this formula, one from the Materials Project in space group P-1 too but with its atoms arranged differently, lies 34 meV per atom below the crystal."]}, "run_times": {"this_property": ["r²SCAN+U single point, 23 runs (spin-polarised): from 9 s to 46 s (both of those: 44 atoms, 24 k-points) on 16 vCPUs, summing to 7.7 min.", "UppASD, classical Heisenberg Monte Carlo temperature scan with the model's ground state (4 spins and 24 couplings per cell, supercells of some thousands of spins): 60 s on 16 vCPUs (Intel Xeon).", "Together these used 2.3 vCPU-hours."]}}